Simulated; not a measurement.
{"formula": "NaNd3GeS7", "space_group": "P6_3", "property": "surface energy and band edges", "of": {"face": "(0 0 0 1)", "terminations": ["Ge, with 3 S (out of NaS3) at 0.90 Å and 3 S at 2.30 Å beneath it as cut", "Na (out of NaS3), with S at 0.11 Å, 3 Nd at 1.34 Å, 3 S at 1.47 Å, NaS3 at 2.89 Å and S at 3.04 Å beneath it as cut"]}, "method": {"name": "r²SCAN on a slab, with HSE06 for the band edges that are marked so", "program": "our DFT code", "known_error": "We haven't tested such a face's values against measurement."}, "notes": ["The cut isn't flat, but goes round some atoms.", "The cut breaks 9.8 Nd–S (2.94 to 3.19 Å), 3.3 Na–S (2.74 Å) and 2.2 Ge–S (2.18 Å) bonds per nm², for the two new faces together.", "The slab's two sides differ, so its energy and stress are their means, and any pair of numbers is in the order of the terminations.", "The slab is bare and stoichiometric. A learned potential (PET-OMat) chose its cut and starting positions, from which r²SCAN relaxed it, with its middle held. A reconstruction may have been missed.", "The remaining notes are on the crystal's structure and ground state.", "Nd is calculated as trivalent, with its 4f electrons held in the core, so their moment and levels are left out. Its PAW file is pslibrary's, regenerated with an added f projector that was set by agreement with VASP.", "The gap in r²SCAN is usually too narrow, but the 4f levels that are left out, above all Pr's and Tb's, can really lie inside a wide gap, and make the real one narrower still."], "caution": "Some of these results are doubtful; see the notes after them.", "values": {"mean_surface_energy_J_per_m2": 0.84, "ionisation_energy_eV": null, "electron_affinity_eV": null, "mean_tensile_surface_stress_averaged_over_directions_N_per_m": 1.1, "outer_atoms_move_out_from_slab_middle_A": [{"Ge": -0.46}, {"Na": 0.22}]}, "structure": {"cell": {"a": 10.282, "c": 5.846}, "sites": [["Na", "2a", 0, 0, 0], ["Nd", "6c", 0.127, 0.3603, 0.2702], ["Ge", "2b", "1/3", "2/3", 0.8542], ["S", "2b", "1/3", "2/3", 0.4806], ["S", "6c", 0.0915, 0.2576, 0.7482], ["S", "6c", 0.1075, 0.5874, 0.0082]], "relaxed_in": "r²SCAN", "starting_structure": "a calculated one from the Materials Project", "slab": {"atoms": 72, "thickness_A": 17.5, "surface_cell": {"a": 10.28, "b": 10.28, "gamma": 120.0}}}, "ground_state": {"method": "r²SCAN", "program": "our DFT code", "energy_above_hull_meV_per_atom": 3, "magnetic_order_without_4f_moments": "none"}, "notes_on_the_results": {"notes": ["Once relaxed, the slab seems to have an electric field inside, which tilts its levels from one face to the other. So its levels are unreliable, and aren't given as values.", "The slab has a gap of at most 0.2 eV, because its faces have states of their own or charge passes between them. Moments or a larger reconstruction could widen the gap and lower the energy.", "Another cut of this face, which the learned potential puts about as low or lower, wasn't calculated to the end or failed a check."]}, "run_times": {"this_property": ["The learned potential PET-OMat, first guess at the structure, which DFT may not use (24 atoms): 9 s on 4 vCPUs (AMD EPYC).", "The learned potential PET-OMat, screening and relaxations of candidate slabs, 4 runs (at most 128 atoms): from 78 s (1 face) to 7.2 min (13 faces) on 16 vCPUs (AMD EPYC), summing to 13 min.", "Our DFT code, r²SCAN relaxation in a fixed cell, 10 runs (cell with vacuum): from 25 s (48 atoms, 4 k-points, 6 steps) to 99 s (72 atoms, 9 k-points, 8 steps) on 16 vCPUs (AMD EPYC), summing to 8.1 min.", "Our DFT code, r²SCAN single point, 23 runs: from 14 s (48 atoms, 6 k-points, cell with vacuum) to 13 min (120 atoms, 30 k-points, cell with vacuum) on 16 vCPUs (AMD EPYC), summing to 45 min.", "Our DFT code, r²SCAN single point, 7 runs: from 15 s (24 atoms, 20 k-points) to 42 s (48 atoms, 4 k-points, cell with vacuum) on 4 vCPUs (AMD EPYC), summing to 3.5 min.", "Our DFT code, r²SCAN single point with band energies, 5 runs (72 atoms, cell with vacuum): from 55 s (9 k-points, bands at 6 k-points) to 2.6 min (8 k-points, bands at 18 k-points) on 16 vCPUs (AMD EPYC), summing to 9.0 min.", "Our DFT code, r²SCAN single point with band energies, 2 runs (24 atoms, bands at 1 k-point): 15 s (16 k-points) and 25 s (36 k-points) on 4 vCPUs (AMD EPYC).", "Our DFT code, HSE06 single point with band energies (24 atoms, 36 k-points, bands at 3 k-points): 3.6 min on 32 vCPUs (AMD EPYC).", "Our DFT code, HSE06 single point, 5 runs (48 atoms, cell with vacuum): from 12 min (3 k-points) to 35 min (6 k-points) on 16 vCPUs (AMD EPYC), summing to 99 min.", "Together these used 49 vCPU-hours.", "These runs were for 8 cuts of its faces together."]}}